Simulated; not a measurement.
{"formula": "BaSrIrSi", "space_group": "R3m", "property": "orbital make-up of the electronic states", "method": {"name": "r²SCAN+rVV10, with Löwdin's projections of the states", "program": "our DFT code", "known_error": "In our tests on 61 crystals, our DFT code and VASP agreed within 0.05 eV on a centre and 1 point on a share nine times in ten, but another choice of orbitals often changes a share by 10 to 60% of itself, and typically moves a centre by 0.1 eV, or by 0.3 for an early metal's d and 0.7 for a metal's p."}, "notes": ["Our DFT code projects the states on free atoms' orbitals, made orthogonal by Löwdin's method, and our own script averages over energy, so counts and shares are approximate.", "A shell's centre is the mean energy of the middle 80% of its filled states, over all its element's atoms, and its marks are the means around their 10% and 90% points. Its count includes its share of the bonds, so a formally empty shell has one too.", "Energies are from the Fermi level, and states are counted down to −12 eV, or −17 for Ba 5p and Si 3p. A shell may have gaps between its marks, so its centre is a mean and needn't be a level. Weight in a distant band can pull a mark far out, and the centre too.", "Densities of states are of both spins, and are converged to about 5%, except beside narrow peaks and in dips. Those at the Fermi level are averaged over about 0.1 eV, so beside a steep edge they take in its tail.", "The rest of the states lies in shells that aren't named, such as most elements' outer s, or in no orbital, as between the atoms. Most metals' empty p shells aren't projected on, so their neighbours' counts and shares take in part of that weight.", "The empty d shells of Ba and Sr are projected on for the shares, and not for the counts.", "The d shells of Ba and Sr are wide enough to take in part of the neighbours' states, so their weight at the Fermi level can be too high.", "These states are calculated without spin–orbit coupling, which would split Ba 5p and Ir 5d."], "values": {"filled_shells": {"Ba 5p": {"electrons_per_atom": 6.0, "centre_eV": -13.98, "lower_mark_eV": -14.3, "upper_mark_eV": -13.6}, "Ir 5d": {"electrons_per_atom": 8.4, "centre_eV": -2.76, "lower_mark_eV": -4.4, "upper_mark_eV": -1.3}, "Si 3p": {"electrons_per_atom": 3.2, "centre_eV": -3.14, "lower_mark_eV": -4.8, "upper_mark_eV": -0.3}}, "states_at_the_fermi_level_per_eV_per_atom": 0.89, "mean_states_per_eV_per_atom_in_ranges_from_the_fermi_level": {"−1.5 to 0 eV": 0.57, "−0.3 to 0 eV": 0.93, "0 to 0.3 eV": 0.64, "0 to 1.5 eV": 0.85}, "shares_at_the_fermi_level_percent": {"Ba 5d": 24, "Ir 5d": 20, "Si 3p": 19, "Sr 4d": 18, "the rest": 19}, "states_at_the_fermi_level_per_eV_per_atom_of_its_element": {"Ba 5d": 0.85, "Sr 4d": 0.65, "Ir 5d": 0.72, "Si 3p": 0.69}}, "structure": {"cell": {"a": 4.176, "c": 26.054}, "sites": [["Ba", "3a", 0, 0, 0], ["Sr", "3a", 0, 0, 0.1696], ["Ir", "3a", 0, 0, 0.7535], ["Si", "3a", 0, 0, 0.4218]], "relaxed_in": "r²SCAN+rVV10", "starting_structure": "a calculated one from the Alexandria database"}, "ground_state": {"method": "r²SCAN+rVV10", "program": "our DFT code", "energy_above_hull_meV_per_atom": 55, "magnetic_order": "none"}, "notes_on_the_results": {"notes": ["Within 1.5 eV of the Fermi level the density of states, per eV and atom and averaged over about 0.1 eV, is highest (1.17) at +0.85 eV. Within 1.5 eV of the Fermi level it is lowest (0.096) at −1.10 eV."]}, "run_times": {"this_property": ["Our DFT code, r²SCAN+rVV10 single point with density of states, 2 runs (4 atoms, 10×10×10 k-mesh, 18×18×18 k-mesh for the density of states): 29 to 34 s each on 16 vCPUs.", "Of these, the runs added for the analysis of the shells (methods run: r²SCAN+rVV10) used 7.7 vCPU-minutes.", "Of these, the runs added for the analysis of the Fermi level (methods run: r²SCAN+rVV10) used 9.1 vCPU-minutes.", "A calculation may also rest on runs that weren't added for it."]}}